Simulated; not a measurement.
{"title": "an adsorbed Ni atom taking Cl from the terrace, and leaving as NiCl, on Ni(111) with 1 Cl on the cell's terrace", "sort": "a metal adatom's uptake of a ligand, and its desorption", "process": "chemical etching, by neutral molecules or atoms in a vacuum, with no ions, light or solvent", "equation": "*Ni + *Cl → NiCl(g)", "notation": "A star marks an atom or group that is bound to the metal, and (g) one molecule in the gas. The adatom is written with every ligand that touches it, whether or not that also touches the terrace.", "surface": "Ni(111), with one Ni adatom as *Ni, and 1 further Cl on the terrace in each cell (1.2 per nm²). A learned potential relaxed 240 arrangements, and DFT 3 of the lowest that have just those ligands on the adatom, a further Cl near it and a whole terrace. The lowest that kept those ligands and the terrace in DFT is used, and another form may be lower.", "series": [{"series": "A metal's adatom takes a ligand from the terrace and desorbs (the element that it takes: Cl; the atoms of that element that it already has: 0; its other ligands, which are O atoms: 0; the atoms of that element on the cell's terrace: 1)", "what_changes": "the metal and its face", "here": "Ni on Ni(111)"}, {"series": "A metal's adatom takes a ligand from the terrace and desorbs (the metal and its face: Ni on Ni(111); the atoms of that element that it already has: 0; its other ligands, which are O atoms: 0; the atoms of that element on the cell's terrace: 1)", "what_changes": "the element that it takes", "here": "Cl"}, {"series": "A metal's adatom takes a ligand from the terrace and desorbs (the metal and its face: Ni on Ni(111); the element that it takes: Cl; its other ligands, which are O atoms: 0; the atoms of that element on the cell's terrace: 1)", "what_changes": "the atoms of that element that it already has", "here": 0}], "method": {"slab": "The slab was cut from the bulk crystal, with 4 atomic layers. The lowest 2 are held at the bulk's places. For this record DFT relaxed all but the 32 held atoms of the slab's 66 (Ni₆₅Cl), in a periodic cell of 9.80 by 9.80 Å at 120° (0.83 nm²) that is 20 Å high.", "dft": "Plane-wave PAW DFT, with a cutoff of 510 eV (around which the plane waves fade out), a 3×3 mesh of k-points shifted from Γ by 0.5 and 0.5 of a step, Gaussian smearing of 0.2 eV and a dipole correction. Each gas is one molecule in a box, at the same cutoff. Structures were converged on r²SCAN+rVV10's own forces, to 0.03 eV/Å unless a doubt says otherwise, by our optimiser, in which a learned potential only chooses the next point. Each energy is then a single point with a search for lower electronic states, magnetic ones included. That search keeps the metal's magnetic order.", "search": "Paths were searched with the potential PET-MAD (PET-MAD-S 1.6, learned from r²SCAN without spin), with D3(BJ) added. From 2 choices of reacting atoms it relaxed 110 poses with the bonds half made, tried to climb from 4 of them to saddles, and drove the bonds from 10 other starts, and found 14 paths, repeats included. The choices were of these sorts: with Cl pulled along the terrace; with Cl pulled off the terrace. 6 of the lowest paths were then tried in DFT. The record gives the lowest, preferring those without side reactions. Each saddle has a negative curvature in DFT, and was followed down on both sides. A lower path, or another reaction altogether, may exist. Beside those counts, a second search from 24 new starts, with another learned potential, offered DFT one further path. The path leaves out a move of over 1 Å on the terrace. So a learned potential tried 213 hops, turns and uptakes, in search of a whole route, with any minima that the terrace's symmetry or an exchange of like atoms relates taken as one. DFT sized 1 route, by a few steps of relaxation at new minima, and across the proposed modes of new saddles.", "zero_point_terms": "They are harmonic, from the vibrations of 8 atoms at and around the reacting bonds, with all the others held.", "warnings": "The optimiser's points go through the program's interface for dynamics, which can warn of a trajectory's energy whenever the search jumps to an unrelated structure. A real change of electronic state at a given structure shows against its single point, and is then listed as a doubt."}, "known_errors": ["This sort of step hasn't been checked against measurements. In a related check of 14 measured bonds of H, O, Cl and I atoms to metals, r²SCAN+rVV10 overbound by a mean 12% (28% in the four with a halogen), where RPBE erred by 5%.", "In 25 such steps whose site and path were searched again, from other seeds and harder, the barrier moved by a mean 0.09 eV (16%). It fell by 0.1 to 0.2 eV in four, and rose by 0.1 to 0.5 eV in six. ", "Energies are electronic ones, extrapolated to no smearing, with no zero-point, thermal or entropy terms and no spin–orbit coupling. They hold for this slab and coverage, and the slab's size wasn't varied for this case.", "The adatom stands for one that a step edge, an ion or earlier etching has supplied, and the cost of making it isn't included. Real metals often etch through a thicker reacted layer, or as dimers and trimers, which weren't calculated."], "doubts": ["The leaving molecule has an open shell, for which semilocal DFT without spin–orbit coupling is less sure. That bears only on the energies to the gas."], "reacting_bonds": {"mechanism_searched": "The adatom binds one more Cl, which may also stay bound to the terrace. The path ends at the adsorbed NiCl, if that has a minimum, and the desorption is then given only as an energy.", "bonds_to_form": ["Ni65–Cl66"], "bonds_free_to_break_or_stay": ["Ni63–Cl66", "Ni64–Cl66"]}, "outcome": "One saddle was found on the path. The step's largest rise is from the surface before the step to the products apart. The barrier counts from before a move of 2.8 Å to the path's start, whose own saddle wasn't located. At the path's end the new ligand is on 2 terrace atoms.", "values": [{"quantity": "barrier", "definition": "The energy of the saddle less that of the surface before the step. The path itself starts 0.05 eV above the latter, and no saddle between those two was converged.", "eV": {"r²SCAN+rVV10": 0.17, "rev-vdW-DF2": 0.2, "RPBE": 0.21}, "agreement": "The slab's 2 methods with dispersion span 0.03 eV, or 18% of r²SCAN+rVV10's value.", "zero_point_term_to_add_eV": {"r²SCAN+rVV10": -0.01}}, {"quantity": "reverse barrier", "definition": "The energy of the saddle less that of the path's end.", "eV": {"r²SCAN+rVV10": 0.09, "rev-vdW-DF2": 0.13, "RPBE": 0.18}, "agreement": "The slab's 2 methods with dispersion span 0.04 eV.", "zero_point_term_to_add_eV": {"r²SCAN+rVV10": 0.0}}, {"quantity": "largest rise", "definition": "Each method's own largest rise from one state to a later one, between the reactants and the products, among the states that it calculated. In r²SCAN+rVV10 it's from the surface before the step to the products apart.", "eV": {"r²SCAN+rVV10": 3.62, "rev-vdW-DF2": 3.35, "RPBE": 2.33}, "agreement": "The slab's 2 methods with dispersion span 0.27 eV, or 7% of r²SCAN+rVV10's value.", "zero_point_term_to_add_eV": {"r²SCAN+rVV10": -0.04}}, {"quantity": "reaction energy", "definition": "The energy of the products apart less that of the surface before the step. It's negative where the step releases energy. The surface after was relaxed from this path's end, and may not be in its lowest form.", "eV": {"r²SCAN+rVV10": 3.62, "rev-vdW-DF2": 3.35, "RPBE": 2.33}, "agreement": "The slab's 2 methods with dispersion agree on the sign, and span 0.27 eV, or 7% of r²SCAN+rVV10's value. RPBE, without dispersion, has the same sign as r²SCAN+rVV10.", "zero_point_term_to_add_eV": {"r²SCAN+rVV10": -0.04}}, {"quantity": "reaction energy before anything leaves", "definition": "The energy of the path's end less that of the surface before the step. The path's end may not be the adsorbed product's lowest form.", "eV": {"r²SCAN+rVV10": 0.08, "rev-vdW-DF2": 0.08, "RPBE": 0.03}, "zero_point_term_to_add_eV": {"r²SCAN+rVV10": -0.01}}, {"quantity": "desorption energy of what leaves", "definition": "The energy of the products apart less that of the path's end. It includes the surface's relaxation afterwards, and no barrier to it was searched for. The path's end may not be the adsorbed product's lowest form.", "eV": {"r²SCAN+rVV10": 3.55, "rev-vdW-DF2": 3.27, "RPBE": 2.31}, "agreement": "The slab's 2 methods with dispersion agree on the sign, and span 0.28 eV, or 8% of r²SCAN+rVV10's value. RPBE, without dispersion, has the same sign as r²SCAN+rVV10.", "zero_point_term_to_add_eV": {"r²SCAN+rVV10": -0.02}}, {"quantity": "reaction energy to the lowest adsorbed product found", "definition": "The energy of the lowest adsorbed product of a separate search, to which no path was calculated, less that of the surface before the step. In it the adatom is on 3 terrace atoms, and has Cl at 2.18 Å (on 1 terrace atom).", "eV": {"r²SCAN+rVV10": 0.0, "rev-vdW-DF2": -0.06, "RPBE": -0.18}, "agreement": "The slab's 2 methods with dispersion span 0.06 eV."}, {"quantity": "desorption energy from the lowest adsorbed product found", "definition": "The energy of the products apart less that of this adsorbed product. No barrier to it was searched for.", "eV": {"r²SCAN+rVV10": 3.63, "rev-vdW-DF2": 3.41, "RPBE": 2.51}, "agreement": "The slab's 2 methods with dispersion agree on the sign, and span 0.22 eV, or 6% of r²SCAN+rVV10's value. RPBE, without dispersion, has the same sign as r²SCAN+rVV10."}], "rate_constants": {"about": "log₁₀ of rates in s⁻¹ over one saddle at one site, by harmonic transition-state theory. Each takes its method's energies, and r²SCAN+rVV10's quantum vibrations of the atoms that the zero-point terms cover, with those under 50 cm⁻¹ raised to that. The spread is that of the methods with dispersion. It isn't the whole error, since tunnelling, other paths, anharmonic motion and the other atoms' entropy are left out. None is given where a barrier is too low for the theory, or from a molecule that the method binds by under 3kT. They haven't been checked against measurements, and aren't rates of growth or etching.", "tables": [{"of": "From the surface before the step over the saddle. The products lie above this saddle, so the whole step can be far slower.", "rates": [{"celsius": 25, "log10_per_second": {"r²SCAN+rVV10": 9.7, "rev-vdW-DF2": 9.2, "RPBE": 9.0}, "spread_in_decades": 0.5}, {"celsius": 250, "log10_per_second": {"r²SCAN+rVV10": 10.9, "rev-vdW-DF2": 10.6, "RPBE": 10.6}, "spread_in_decades": 0.3}, {"celsius": 600, "log10_per_second": {"r²SCAN+rVV10": 11.6, "rev-vdW-DF2": 11.4, "RPBE": 11.4}, "spread_in_decades": 0.2}]}, {"of": "Backwards from the path's end over the saddle.", "rates": [{"celsius": 25, "log10_per_second": {"r²SCAN+rVV10": 10.5, "rev-vdW-DF2": 9.9, "RPBE": 9.0}, "spread_in_decades": 0.6}, {"celsius": 250, "log10_per_second": {"r²SCAN+rVV10": 11.2, "rev-vdW-DF2": 10.8, "RPBE": 10.3}, "spread_in_decades": 0.4}, {"celsius": 600, "log10_per_second": {"r²SCAN+rVV10": 11.5, "rev-vdW-DF2": 11.3, "RPBE": 11.0}, "spread_in_decades": 0.2}]}]}, "notes": ["rev-vdW-DF2's values are less sure, since the program warned of the leaving gas (changed orbitals)."], "states": {"about": "All of these are r²SCAN+rVV10's, unless a key names another method. An atom's number is its place in the cell, and a bonded neighbour is any atom within about 1.3 times the sum of the covalent radii, which at a saddle can be a mere contact. Energies count from the surface before the step, with any arriving gas far away. An imaginary wavenumber is from DFT's curvature along a direction that the optimiser's model gave, so its size is a lower limit. Atoms' moments are Hirshfeld's. Where a molecule has no bound empty level, its LUMO is a state of its box. A d band's centre is taken from 10 eV below the Fermi level to 5 eV above. The dipole is the whole cell's, and is positive where its positive end is on top.", "in_order": [{"state": "the surface before the step", "is": "a minimum", "energy_eV": 0.0, "lengths_Å": {"Ni65–Cl66": 4.28, "Ni63–Cl66": 2.3, "Ni64–Cl66": 2.3}, "bonded_neighbours_Å": {"Ni63": "Cl66 2.30, 9 Ni at 2.41 to 2.53", "Ni64": "Cl66 2.30, 9 Ni at 2.41 to 2.53", "Ni65": "Ni57 2.28, Ni53 2.28, Ni56 2.29", "Cl66": "Ni52 2.30, Ni63 2.30, Ni64 2.30"}, "bader_charges_e": {"Ni63": 0.12, "Ni64": 0.12, "Ni65": 0.14, "Cl66": -0.53}, "moments_muB": {"cell": 50.94, "Ni63": 0.75, "Ni64": 0.75, "Ni65": 1.02, "Cl66": 0.07}, "work_function_eV": 4.56, "d_band_centres_from_the_fermi_level_eV": {"Ni63": -1.96, "Ni64": -1.96, "Ni65": -1.55}, "cell's_moment_by_method_muB": {"r²SCAN+rVV10": 50.9, "rev-vdW-DF2": 41.9, "RPBE": 42.8}, "dipole_e_Å": 0.19}, {"state": "the path's start", "is": "a minimum", "energy_eV": 0.05, "lengths_Å": {"Ni65–Cl66": 3.84, "Ni63–Cl66": 2.3, "Ni64–Cl66": 2.29}, "other_bonds_since_the_reactants": "Ni51–Ni65 and Ni55–Ni65 formed, and Ni53–Ni65 and Ni57–Ni65 parted"}, {"state": "the saddle", "is": "a saddle", "energy_eV": 0.17, "lengths_Å": {"Ni65–Cl66": 2.91, "Ni63–Cl66": 2.33, "Ni64–Cl66": 2.37}, "angles_deg": {"Ni63–Cl66–Ni65": 86, "Ni64–Cl66–Ni65": 121}, "imaginary_wavenumber_per_cm": 54, "bonded_neighbours_Å": {"Ni63": "Cl66 2.33, 9 Ni at 2.42 to 2.55", "Ni64": "Cl66 2.37, 9 Ni at 2.41 to 2.53", "Ni65": "Ni56 2.25, Ni51 2.25, Ni52 2.52", "Cl66": "Ni63 2.33, Ni52 2.36, Ni64 2.37"}, "bader_charges_e": {"Ni63": 0.13, "Ni64": 0.11, "Ni65": 0.21, "Cl66": -0.56}, "moments_muB": {"cell": 51.32, "Ni63": 0.76, "Ni64": 0.76, "Ni65": 1.14, "Cl66": 0.08}, "work_function_eV": 4.54, "dipole_e_Å": 0.2, "other_bonds_since_the_reactants": "Ni51–Ni65 and Ni52–Ni65 formed, and Ni53–Ni65 and Ni57–Ni65 parted"}, {"state": "the path's end", "is": "a minimum", "energy_eV": 0.08, "lengths_Å": {"Ni65–Cl66": 2.25, "Ni63–Cl66": 2.44, "Ni64–Cl66": 3.05}, "bonded_neighbours_Å": {"Ni63": "Cl66 2.44, 9 Ni at 2.45 to 2.51", "Ni64": "9 Ni at 2.39 to 2.50", "Ni65": "Ni51 2.24, Ni56 2.29, Ni52 2.54, Cl66 2.25", "Cl66": "Ni65 2.25, Ni63 2.44, Ni52 2.46"}, "bader_charges_e": {"Ni63": 0.12, "Ni64": 0.01, "Ni65": 0.33, "Cl66": -0.56}, "moments_muB": {"cell": 51.44, "Ni63": 0.8, "Ni64": 0.81, "Ni65": 1.07, "Cl66": 0.08}, "work_function_eV": 4.7, "dipole_e_Å": 0.13, "other_bonds_since_the_reactants": "Ni51–Ni65 and Ni52–Ni65 formed, and Ni53–Ni65 and Ni57–Ni65 parted"}, {"state": "the surface after the step", "is": "a minimum", "bonded_neighbours_Å": {"Ni63": "9 Ni at 2.44 to 2.45", "Ni64": "9 Ni at 2.44 to 2.45"}, "bader_charges_e": {"Ni63": -0.03, "Ni64": -0.03}, "moments_muB": {"cell": 50.64, "Ni63": 0.81, "Ni64": 0.81}, "work_function_eV": 4.99, "cell's_moment_by_method_muB": {"r²SCAN+rVV10": 50.6, "rev-vdW-DF2": 41.1, "RPBE": 41.9}, "dipole_e_Å": 0.0}, {"state": "the leaving gas", "is": "a molecule of NiCl", "lengths_Å": {"Ni65–Cl66": 2.04}, "bonded_neighbours_Å": {"Ni65": "Cl66 2.04", "Cl66": "Ni65 2.04"}, "bader_charges_e": {"Ni65": 0.54, "Cl66": -0.54}, "moments_muB": {"molecule": 1.0, "Ni65": 0.98}, "homo_lumo_gap_eV": {"r²SCAN+rVV10": 1.21}}]}, "structures": {"about": "Positions in Å of the reacting groups and the atoms that hold them, with the vacuum along +z. The minima and saddles are r²SCAN+rVV10's. The slab is periodic in its plane, so two bonded atoms may be printed a cell apart.", "the path's start": "Ni51 2.48 1.39 11.97; Ni52 1.27 3.55 12.05; Ni55 4.93 1.40 11.96; Ni56 3.69 3.56 11.97; Ni63 0.00 1.37 12.03; Ni64 -1.26 3.56 12.02; Ni65 3.74 2.11 13.76; Cl66 -0.04 2.82 13.81", "the saddle": "Ni51 2.46 1.35 11.92; Ni52 1.29 3.56 12.08; Ni55 4.87 1.43 12.04; Ni56 3.73 3.58 11.94; Ni63 -0.01 1.37 12.03; Ni64 -1.24 3.55 12.02; Ni65 2.89 2.57 13.76; Cl66 -0.01 2.78 13.89", "the path's end": "Ni51 2.48 1.35 11.88; Ni52 1.25 3.56 12.05; Ni55 4.89 1.43 12.03; Ni56 3.72 3.57 11.96; Ni63 0.01 1.41 12.07; Ni64 -1.25 3.55 11.97; Ni65 2.79 2.51 13.77; Cl66 0.57 2.51 14.17"}, "run_times": ["search for an adatom's site with the learned potential PET-MAD and D3(BJ), 2 runs (66 atoms): 188 to 220 s each on 16 vCPUs (AMD EPYC).", "r²SCAN+rVV10 relaxation, with the learned potential PET-MAD choosing the steps, 8 runs (64 to 66 atoms): 390 to 1,242 s each on 16 vCPUs (AMD EPYC, Intel Xeon).", "r²SCAN+rVV10 single point, with a search for lower electronic states, 11 runs (64 to 66 atoms): 372 to 1,036 s each on 16 vCPUs (AMD EPYC, Intel Xeon).", "r²SCAN+rVV10 relaxations of a molecule in the DFT code, from several shapes and spins (2 atoms): 1,145 s on 8 vCPUs (AMD EPYC).", "search for the step's paths with the learned potential PET-MAD and D3(BJ) (66 atoms): 429 s on 16 vCPUs (AMD EPYC).", "starts for a second search with the learned potential PET-MAD and D3(BJ) (66 atoms): 129 s on 8 vCPUs (AMD EPYC).", "searches for saddles and their ends with a learned potential, and not DFT, 6 runs (66 atoms): 15 to 43 s each on one shared H100.", "single points on a second search's paths with the learned potential PET-MAD and D3(BJ) (66 atoms): 28 s on 4 vCPUs (Intel Xeon).", "r²SCAN+rVV10 search for saddles and their ends in the DFT code, with the learned potential PET-MAD choosing the steps (66 atoms): 20,632 s on 16 vCPUs (Intel Xeon).", "r²SCAN+rVV10 relaxation of a molecule in the DFT code, with the learned potential PET-MAD choosing the steps, 2 runs (2 atoms): 84 to 118 s each on 8 vCPUs (AMD EPYC).", "r²SCAN+rVV10 single point of a molecule in the DFT code, with a search for lower electronic states, 2 runs (2 atoms): 56 to 76 s each on 8 vCPUs (AMD EPYC).", "rev-vdW-DF2 single point of a molecule in the DFT code, with a search for lower electronic states (2 atoms): 81 s on 8 vCPUs (AMD EPYC).", "RPBE single point of a molecule in the DFT code, with a search for lower electronic states (2 atoms): 23 s on 8 vCPUs (AMD EPYC).", "rev-vdW-DF2 single point, with a search for lower electronic states, 2 runs (66 atoms): 160 to 180 s each on 16 vCPUs (AMD EPYC, Intel Xeon).", "RPBE single point, with a search for lower electronic states, 2 runs (66 atoms): 170 to 178 s each on 16 vCPUs (Intel Xeon).", "rev-vdW-DF2 single points on 3 structures in the DFT code, with a search for lower electronic states (66 atoms): 407 s on 16 vCPUs (AMD EPYC).", "RPBE single points on 3 structures in the DFT code, with a search for lower electronic states (66 atoms): 1,353 s on 16 vCPUs (Intel Xeon).", "r²SCAN+rVV10 force constants by finite differences in the DFT code, 4 runs (64 to 66 atoms): 1,115 to 3,783 s each on 16 vCPUs (AMD EPYC, Intel Xeon).", "r²SCAN+rVV10 force constants by finite differences in the DFT code (2 atoms): 103 s on 8 vCPUs (AMD EPYC).", "relaxations with a learned potential, and not DFT (66 atoms): 1 s on one shared H100.", "r²SCAN+rVV10 rough relaxation of a proposed saddle across its mode in the DFT code, with the learned potential PET-MAD choosing the steps, 3 runs (66 atoms): 1,353 to 1,436 s each on 16 vCPUs (AMD EPYC 9755, Intel Xeon 6975P-C).", "r²SCAN+rVV10 rough relaxation of a proposed minimum in the DFT code, with the learned potential PET-MAD choosing the steps, 2 runs (66 atoms): 694 to 798 s each on 16 vCPUs (AMD EPYC 9755, Intel Xeon 6975P-C)."]}